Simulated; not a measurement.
{"formula": "V5W2Mo", "space_group": "I4/mmm", "property": "plasma frequency and Fermi velocity", "method": {"name": "r²SCAN", "program": "The DFT code and BoltzTraP2 26.3.1", "known_error": "In our tests on 28 metals, its plasma frequencies missed the measured ones by 13% in the median and were mostly too high, most of all in the magnets Fe and FeSn, at 1.7 and 2.6 times the measured."}, "notes": ["BoltzTraP2 interpolated the bands from 15806 irreducible k-points. The sums over the Fermi surface are at 300 K, without spin–orbit coupling, averaged over magnetic domains. The plasma frequency is Drude's, unscreened. All electrons are taken to have one mean free path λ, which isn't calculated. Correlations that make electrons heavier are left out.", "These are the figures of the magnetic order that is given, and can change much with that order.", "The remaining notes are on the crystal's structure and ground state.", "r²SCAN can give a metal moments that are too large, or that the real one lacks, and can choose the wrong order."], "caution": "Some of these results are doubtful; see the notes after them.", "structure": {"cell": {"a": 4.311, "c": 12.164}, "sites": [["V", "2a", 0, 0, 0], ["V", "8g", 0, 0.5, 0.1236], ["W", "4e", 0, 0, 0.2469], ["Mo", "2b", 0, 0, 0.5]], "relaxed_in": "r²SCAN", "starting_structure": "a calculated one from the Alexandria database"}, "values": {"plasma_frequency_eV": 4.88, "rms_fermi_velocity_1e5_m_per_s": 3.48, "resistivity_times_mean_free_path_1e-16_ohm_m2": 8.18, "lowest_plasma_frequency_eV": 4.4, "highest_plasma_frequency_eV": 5.11, "resistivity_times_mean_free_path_along_best_axis_1e-16_ohm_m2": 7.39, "resistivity_times_mean_free_path_along_worst_axis_1e-16_ohm_m2": 10.4}, "ground_state": {"method": "r²SCAN", "program": "dft", "energy_above_hull_meV_per_atom": 10, "magnetic_order": "antiferromagnetic", "kind_of_order_is_decided_in_this_method": false}, "notes_on_the_results": {"notes": ["The plasma frequency is 5.11 eV in the ab plane and 4.40 along c, with a root mean square of 4.88. On their own k-mesh, these sums have 1.06 states per eV and atom at the Fermi level.", "The resistivity times λ is 7.39 × 10⁻¹⁶ Ω m² in the ab plane and 10.4 along c, with a harmonic mean of 8.18.", "These figures aren't quite converged: between the two densest k-meshes that were used, the lowest, the middle and the highest plasma frequency differ by 0.10, 0.28 and 0.23 eV, and their root mean square by 4%.", "The remaining notes are on the crystal's structure and ground state.", "The magnetic order is undecided, since the lowest states are too close to rank with confidence.", "In its magnetic order, a distortion strains the crystal by up to 0.3%, which is averaged out in the structure that is given."]}, "run_times": {"this_property": ["r²SCAN single point with band energies, 63 runs (16 atoms, 400 k-points, spin-polarised): from 55 s (bands at 109 k-points) to 2.3 min (bands at 439 k-points) on 16 vCPUs (AMD EPYC), summing to 1.8 h.", "BoltzTraP2, band interpolation and Boltzmann transport, 4 runs (16 atoms, 28 bands): from 8 s (109 irreducible k-points) to 30 s (1,822 irreducible k-points) on 4 vCPUs (AMD EPYC), summing to 60 s.", "BoltzTraP2, band interpolation and Boltzmann transport, 2 runs (16 atoms, 28 bands): 3.0 min (5,538 irreducible k-points) and 16 min (15,806 irreducible k-points) on 32 vCPUs.", "Together these used 40 vCPU-hours."]}}